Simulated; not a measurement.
{"formula": "AgHf2(PO4)3", "space_group": "R-3c", "property": "relaxed structure and formation energy", "method": {"name": "r²SCAN", "program": "dft", "known_error": "On oxides and halides in our tests, it missed measured formation enthalpies by 0.07 eV per atom and volumes by 1% on average. Its competing phases and elements may have used any of our builds. Put on one zero, their energies agreed within 0.13 meV per atom in nine of ten, but about one magnetic run in fifty ended in another state."}, "notes": ["A learned potential took the relaxation's first steps, and DFT finished it. No distortion of lower symmetry was looked for, except any that an order of spins or orbitals brings, so the crystal may be unstable against one.", "The values with spin–orbit coupling rest on a further run, with no atom moved. All the others leave it out.", "The hull is built from a list of measured and predicted phases of these elements, in the same method. Most of those were relaxed by a learned potential and then loosely by DFT, which in a few left the potential's cell as it was.", "In our tests the cohesive energies of 22 transition metals missed by 0.4 eV per atom on average, and a compound carries its elements' errors in proportion.", "A label such as O1 counts that element's sites, in the structure's order.", "Through its 6 O, Ag shares faces with 2 Hf, and corners with 6 P. Through its 6 O, Hf shares a face with 1 Ag, and corners with 6 P. Through its 4 O, P shares corners with 2 Ag and 4 Hf.", "The formation energy is relative to fcc Ag, hcp Hf, black P (measured enthalpies usually start from red P or else from white P, which lies higher) and O₂ molecules.", "Our list of phases has no other structure of this formula, so none was compared.", "r²SCAN puts Cu's and Ag's filled d levels too high, so such a compound's gap is typically 0.8 to 1.5 eV too narrow, and can close."], "values": {"formation_energy_eV_per_atom": -2.781, "energy_above_hull_meV_per_atom": 0, "cohesive_energy_eV_per_atom": 6.11, "band_gap_eV": 4.37, "gap_is_direct": true, "least_direct_gap_eV": 4.37, "density_g_per_cm3": 4.87, "volume_Å3_per_atom": 14.21, "magnetic_order": "none", "formation_energy_with_spin_orbit_eV_per_atom": -2.778, "band_gap_with_spin_orbit_eV": 4.3, "least_direct_gap_with_spin_orbit_eV": 4.3, "dimensions_of_bonding": 3, "is_polar": false, "nearest_neighbours_Å": {"P–O": 1.53, "Hf–O": 2.04, "Ag–O": 2.57}, "neighbours": {"Ag": "6 O at 2.57 Å", "Hf": "6 O (3 at 2.04 and 3 at 2.08 Å) [HfO₆ octahedron, angles 85 to 93°]", "P": "4 O at 1.53 Å", "O1": "1 P at 1.53 Å and 1 Hf at 2.04 Å (P–O–Hf 157°)", "O2": "1 P at 1.53 Å, 1 Hf at 2.08 Å (P–O–Hf 145°) and 1 Ag at 2.57 Å"}, "shortest_distances_of_other_pairs_Å": {"Ag–Hf": 3.3}, "lowest_mixture_of_other_formulas": [{"formula": "Hf2O(PO4)2", "space_group": "C2/m", "share_of_atoms": 0.481, "formation_energy_eV_per_atom": -3.12, "structure_is_from": "the Materials Project"}, {"formula": "HfP2O7", "space_group": "P2_1/c", "share_of_atoms": 0.37, "formation_energy_eV_per_atom": -2.886, "structure_is_from": "the Materials Project"}, {"formula": "Ag3PO4", "space_group": "C2/c", "share_of_atoms": 0.148, "formation_energy_eV_per_atom": -1.234, "structure_is_by_analogy": true}], "energy_above_that_mixture_meV_per_atom": -27}, "structure": {"cell": {"a": 8.83, "c": 22.731}, "sites": [["Ag", "6b", 0, 0, 0], ["Hf", "12c", 0, 0, 0.1451], ["P", "18e", 0.2895, 0, 0.25], ["O", "36f", 0.0177, 0.2, 0.195], ["O", "36f", 0.0247, 0.195, 0.9121]], "relaxed_in": "r²SCAN", "before_relaxation": {"source": "a calculated one from the Materials Cloud three-dimensional crystals database, as copied in the data set Massive Atomic Diversity", "space_group": "R-3c", "cell": {"a": 8.847, "c": 22.533}, "sites": [["Ag", "6b", 0, 0, 0], ["Hf", "12c", 0, 0, 0.1441], ["P", "18e", 0.2887, 0, 0.25], ["O", "36f", 0.0144, 0.197, 0.1941], ["O", "36f", 0.0252, 0.1944, 0.9133]]}}, "notes_on_the_results": {"notes": ["The Ag₃PO₄ in the mixture lies 12 meV per atom below a measured form, which is in space group P-43n (COD 1007043).", "The relaxed crystal is itself among the listed phases, one built by analogy with a form of NaHf₂P₃O₁₂.", "No moments survive from a start with parallel spins.", "The band gap is direct, at Γ."]}, "run_times": {"relaxation_and_ground_state": ["The learned potential PET-MAD, first guess at the structure, which DFT may not use (36 atoms): 24 s on 4 vCPUs (AMD EPYC).", "r²SCAN single point, 2 runs (36 atoms): 11 s (16 k-points) and 25 s (25 k-points, spin-polarised) on 4 vCPUs (AMD EPYC).", "r²SCAN single point (36 atoms, 108 k-points): 9 s on 16 vCPUs (AMD EPYC).", "r²SCAN relaxation (36 atoms, 25 k-points, 5 steps): 8 s on 16 vCPUs (AMD EPYC).", "r²SCAN single point with band energies (36 atoms, 25 k-points, bands at 35 k-points): 18 s on 16 vCPUs (AMD EPYC).", "r²SCAN single point with band energies (36 atoms, 25 k-points, bands at 3 k-points): 16 s on 4 vCPUs (AMD EPYC).", "r²SCAN+SOC single point with band energies (36 atoms, 16 k-points, bands at 9 k-points): 16 s on 16 vCPUs (AMD EPYC).", "Together these used 19 vCPU-minutes."]}}